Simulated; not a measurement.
{"material": "amorphous Mg₀.₉Hf₀.₁O₁.₁ on Ge", "family": "amorphous insulators on silicon, germanium and other cubic channels", "design": {"channel": "Ge", "host": "Mg", "guest": "Hf", "share": 0.1, "nitrogen": 0}, "what": "one periodic stack of amorphous Mg₀.₉Hf₀.₁O₁.₁ and Ge(001), with two interfaces", "formula": "Hf7Mg66Ge88O96", "method": "A stack is periodic, with two abrupt interfaces on Ge(001), and has no native oxide, interlayer, hydrogen or fixed charge. The insulator has just enough extra anions to take the electrons of the faces' cut bonds. The insulator was melted and quenched between the faces by the learned potential PET-MAD, with every mass set to 25 u, under restraints that keep the channel whole, its back bonds free of anions, the anions apart and the film unpolarised. Then r²SCAN relaxed it for up to about eight steps at one k-point, with the channel's inner planes held, and lined up the two sides by the potentials at their atoms. The insulator's edges are medians over 6 cells of the glass alone, which PET-MAD quenched and r²SCAN relaxed. They are from PBE0 with 1/ε∞ of exact exchange, in one snapshot of PET-MAD's zero-point and 300 K vibrations. The channel's edges are HSE06's at r²SCAN's lattice, with the valence edge raised as spin–orbit coupling raises r²SCAN's. The code is our DFT code, but for the channel's lattice and spin–orbit shift and the glass's ε∞, which are VASP's.", "check_against_measurements": {"summary": "This method failed its check, against internal photoemission from one group on 12 channels and photoemission from seven groups on silicon. Between channels, a change in the insulator's conduction edge over the channel's valence edge was 0.68 eV off (root mean square), where 0.5 was allowed and predicting no change gives 0.70. A change of insulator was 0.69 eV off for electrons, against 0.64, and 0.87 for holes, against 0.92. Without silica, both were about twice as far off as predicting no change. Against internal photoemission, the conduction edges of insulators other than silica lay 0.5 eV too low on silicon, on average, and 0.5 eV too high on germanium. Barriers for holes were 0.7 eV too high on average, and Al₂O₃'s and HfO₂'s on silicon 0.9 to 2.3 eV too high. Nine of the alloy channels weren't compared, SiGe among them. The channel's gap, which the barrier for electrons subtracts, is unchecked, as are the density, the permittivity and the bonds.", "properties": {}}, "caveats": ["The potential feels no long-range field, and it sets where the ions near the interface end up, and so the interface's dipole. Melting eight pairs again in r²SCAN moved their mean barriers by up to 0.7 eV, and the standard errors leave that out.", "A stack has a gap if r²SCAN gives it over 0.3 eV at its one k-point. The others are averaged in, and the mean is unsound if they are the majority.", "By our own rule, a cell is partly crystallised if its cations' strongest Bragg peak is over half a perfect crystal's. Glassy ones have 0.15 to 0.4 of it, and some lie between.", "The hybrid's gaps of these glasses can miss those of real films by about 2 eV either way. Silica's is 9.9 eV against a measured 8.9 (Afanas'ev and Stesmans, 2000)."], "this_stack": {"electron_barrier_ev": 2.78, "hole_barrier_ev": 2.456, "r2scan_gap_at_one_k_point_ev": 0.378}, "mean_of_all_stacks": {"electron_barrier_ev": 2.441, "hole_barrier_ev": 2.795, "percent_with_a_gap": 90.0}, "partly_crystallised": false, "strongest_bragg_peak_of_the_cations": 0.218, "mean_atom_of_the_channel_faces": {"bonds_to_insulator_anions": 1.938, "bonds_to_insulator_cations": 0.188, "bonds_along_the_face": 0.125, "share_with_under_four_bonds": 0.0}, "largest_force_left_ev_angstrom": 0.062, "quench_ps": 13.8, "structure_from_learned_potential": {"lattice_angstrom": [[11.361, 0.0, 0.0], [0.0, 11.361, 0.0], [0.0, 0.0, 32.231]], "sites_fractional": [["Ge", 0.0094, 0.006, 0.4267], ["Ge", 0.2169, 0.2317, 0.4435], ["Ge", 0.9694, 0.4835, 0.4344], ["Ge", 0.2656, 0.7629, 0.4433], ["Ge", 0.4773, 0.9844, 0.4435], ["Ge", 0.7698, 0.2631, 0.4364], ["Ge", 0.5474, 0.5419, 0.4355], ["Ge", 0.7043, 0.7113, 0.4419], ["Ge", 0.1212, 0.3755, 0.3956], ["Ge", 0.3737, 0.131, 0.4001], ["Ge", 0.1353, 0.866, 0.3933], ["Ge", 0.3809, 0.6294, 0.3975], ["Ge", 0.6319, 0.3809, 0.3947], ["Ge", 0.8768, 0.1328, 0.3897], ["Ge", 0.6228, 0.8747, 0.3993], ["Ge", 0.8624, 0.6326, 0.3955], ["Ge", 0.0049, 0.254, 0.3494], ["Ge", 0.2549, 0.0031, 0.3529], ["Ge", 0.9988, 0.7491, 0.3527], ["Ge", 0.2532, 0.5017, 0.3545], ["Ge", 0.4998, 0.2532, 0.3546], ["Ge", 0.7473, 0.9985, 0.3533], ["Ge", 0.5001, 0.7541, 0.3524], ["Ge", 0.752, 0.502, 0.3502], ["Ge", 0.125, 0.125, 0.3084], ["Ge", 0.375, 0.375, 0.3084], ["Ge", 0.125, 0.625, 0.3084], ["Ge", 0.375, 0.875, 0.3084], ["Ge", 0.625, 0.125, 0.3084], ["Ge", 0.875, 0.375, 0.3084], ["Ge", 0.625, 0.625, 0.3084], ["Ge", 0.875, 0.875, 0.3084], ["Ge", 0.0, 0.0, 0.2644], ["Ge", 0.25, 0.25, 0.2644], ["Ge", 0.0, 0.5, 0.2644], ["Ge", 0.25, 0.75, 0.2644], ["Ge", 0.5, 0.0, 0.2644], ["Ge", 0.75, 0.25, 0.2644], ["Ge", 0.5, 0.5, 0.2644], ["Ge", 0.75, 0.75, 0.2644], ["Ge", 0.125, 0.375, 0.2203], ["Ge", 0.375, 0.125, 0.2203], ["Ge", 0.125, 0.875, 0.2203], ["Ge", 0.375, 0.625, 0.2203], ["Ge", 0.625, 0.375, 0.2203], ["Ge", 0.875, 0.125, 0.2203], ["Ge", 0.625, 0.875, 0.2203], ["Ge", 0.875, 0.625, 0.2203], ["Ge", 0.0, 0.25, 0.1762], ["Ge", 0.25, 0.0, 0.1762], ["Ge", 0.0, 0.75, 0.1762], ["Ge", 0.25, 0.5, 0.1762], ["Ge", 0.5, 0.25, 0.1762], ["Ge", 0.75, 0.0, 0.1762], ["Ge", 0.5, 0.75, 0.1762], ["Ge", 0.75, 0.5, 0.1762], ["Ge", 0.125, 0.125, 0.1322], ["Ge", 0.375, 0.375, 0.1322], ["Ge", 0.125, 0.625, 0.1322], ["Ge", 0.375, 0.875, 0.1322], ["Ge", 0.625, 0.125, 0.1322], ["Ge", 0.875, 0.375, 0.1322], ["Ge", 0.625, 0.625, 0.1322], ["Ge", 0.875, 0.875, 0.1322], ["Ge", 0.007, 0.9954, 0.0846], ["Ge", 0.2507, 0.2485, 0.0854], ["Ge", 0.0041, 0.4949, 0.0873], ["Ge", 0.2516, 0.7499, 0.0861], ["Ge", 0.5059, 0.9934, 0.0888], ["Ge", 0.757, 0.2459, 0.0883], ["Ge", 0.5053, 0.4922, 0.089], ["Ge", 0.7511, 0.7503, 0.0848], ["Ge", 0.119, 0.3673, 0.0395], ["Ge", 0.3912, 0.1235, 0.046], ["Ge", 0.1439, 0.8827, 0.0369], ["Ge", 0.3701, 0.6048, 0.0467], ["Ge", 0.6415, 0.3795, 0.0455], ["Ge", 0.8746, 0.1182, 0.042], ["Ge", 0.6123, 0.8655, 0.0395], ["Ge", 0.8829, 0.6204, 0.043], ["Ge", 0.9656, 0.2665, 0.9958], ["Ge", 0.3016, 0.9978, 0.9932], ["Ge", 0.0331, 0.7236, 0.0013], ["Ge", 0.2416, 0.4999, 0.9962], ["Ge", 0.5356, 0.2362, 0.005], ["Ge", 0.7248, 0.0142, 0.9992], ["Ge", 0.5011, 0.7049, 0.0002], ["Ge", 0.7535, 0.5047, 0.9963], ["O", 0.9847, 0.0234, 0.5343], ["Mg", 0.6391, 0.277, 0.7712], ["Mg", 0.2461, 0.3564, 0.6483], ["O", 0.7246, 0.9513, 0.5419], ["O", 0.7161, 0.7108, 0.7049], ["Mg", 0.5535, 0.3297, 0.9102], ["Mg", 0.0094, 0.4065, 0.7036], ["Mg", 0.1117, 0.6217, 0.9212], ["O", 0.4312, 0.2174, 0.8888], ["O", 0.2515, 0.6881, 0.8914], ["O", 0.2698, 0.451, 0.9442], ["Mg", 0.4443, 0.4644, 0.7984], ["O", 0.9832, 0.7451, 0.9494], ["Mg", 0.4222, 0.9261, 0.5422], ["Mg", 0.4592, 0.4776, 0.7069], ["O", 0.7134, 0.2753, 0.8918], ["Mg", 0.6563, 0.3258, 0.5941], ["O", 0.0592, 0.9868, 0.7184], ["Hf", 0.6803, 0.8888, 0.8752], ["Mg", 0.9836, 0.427, 0.5209], ["O", 0.6173, 0.3999, 0.7238], ["Mg", 0.0369, 0.8192, 0.6731], ["Mg", 0.8783, 0.6228, 0.915], ["O", 0.2638, 0.9469, 0.5682], ["Hf", 0.0854, 0.8581, 0.7672], ["O", 0.2633, 0.5369, 0.6433], ["O", 0.2682, 0.1078, 0.9543], ["Mg", 0.6768, 0.5616, 0.6066], ["Mg", 0.6053, 0.6171, 0.9262], ["O", 0.1017, 0.9365, 0.6303], ["Mg", 0.642, 0.0947, 0.5184], ["Mg", 0.3196, 0.0996, 0.6], ["Mg", 0.087, 0.9113, 0.5697], ["Mg", 0.2958, 0.6806, 0.5429], ["O", 0.0597, 0.286, 0.7434], ["Mg", 0.3173, 0.2746, 0.9362], ["O", 0.222, 0.7212, 0.491], ["O", 0.7293, 0.9599, 0.7401], ["O", 0.8777, 0.6077, 0.7854], ["Hf", 0.2687, 0.844, 0.6259], ["O", 0.5054, 0.4809, 0.4813], ["Mg", 0.4866, 0.9552, 0.6481], ["Hf", 0.8739, 0.7178, 0.8333], ["O", 0.9432, 0.121, 0.7995], ["O", 0.4386, 0.0682, 0.8005], ["O", 0.7735, 0.4214, 0.6255], ["O", 0.4706, 0.3119, 0.9639], ["O", 0.0511, 0.9692, 0.9009], ["Mg", 0.9163, 0.4575, 0.8257], ["O", 0.9292, 0.8714, 0.8029], ["O", 0.2104, 0.7906, 0.6826], ["Mg", 0.3125, 0.3033, 0.8505], ["O", 0.3214, 0.9315, 0.8795], ["Mg", 0.2233, 0.9733, 0.7002], ["Mg", 0.195, 0.3919, 0.7618], ["Mg", 0.7198, 0.1137, 0.9148], ["O", 0.9214, 0.9155, 0.4573], ["Mg", 0.8028, 0.0054, 0.7933], ["Mg", 0.5281, 0.7116, 0.6827], ["O", 0.854, 0.486, 0.7108], ["O", 0.1328, 0.5154, 0.7213], ["Mg", 0.8117, 0.2231, 0.8349], ["O", 0.5649, 0.558, 0.6558], ["Mg", 0.1234, 0.1145, 0.9203], ["O", 0.8653, 0.1521, 0.6937], ["Mg", 0.8748, 0.7621, 0.6077], ["O", 0.6571, 0.2197, 0.6461], ["O", 0.0067, 0.2266, 0.9448], ["Mg", 0.3889, 0.7972, 0.9138], ["O", 0.3659, 0.3924, 0.7489], ["O", 0.5574, 0.7618, 0.8883], ["Mg", 0.5601, 0.0137, 0.7584], ["Mg", 0.9144, 0.892, 0.9245], ["O", 0.5196, 0.856, 0.7289], ["O", 0.5915, 0.567, 0.7992], ["O", 0.634, 0.1336, 0.9763], ["Mg", 0.0544, 0.2909, 0.5963], ["O", 0.9512, 0.3095, 0.8578], ["O", 0.4033, 0.6366, 0.7186], ["O", 0.8714, 0.3715, 0.4578], ["O", 0.1897, 0.7177, 0.5903], ["O", 0.6496, 0.9827, 0.6551], ["O", 0.4139, 0.7975, 0.8095], ["O", 0.7435, 0.7567, 0.4926], ["O", 0.9395, 0.1695, 0.6144], ["Mg", 0.5367, 0.2721, 0.6842], ["Mg", 0.7068, 0.4716, 0.6793], ["O", 0.1501, 0.6256, 0.9823], ["Mg", 0.5423, 0.704, 0.8306], ["Mg", 0.6673, 0.7964, 0.7552], ["Mg", 0.4135, 0.0492, 0.9128], ["O", 0.541, 0.4926, 0.8903], ["Mg", 0.7456, 0.8734, 0.6845], ["O", 0.4336, 0.7956, 0.6375], ["Mg", 0.6387, 0.7872, 0.5463], ["Mg", 0.1903, 0.5977, 0.8336], ["O", 0.4138, 0.3599, 0.6585], ["O", 0.6915, 0.8157, 0.8176], ["O", 0.4852, 0.0364, 0.5874], ["Mg", 0.8809, 0.6511, 0.6985], ["Mg", 0.0676, 0.3502, 0.9008], ["O", 0.7243, 0.7111, 0.589], ["Mg", 0.8759, 0.1514, 0.5591], ["O", 0.9978, 0.7458, 0.7278], ["O", 0.0273, 0.7017, 0.8635], ["Mg", 0.5432, 0.1556, 0.8423], ["O", 0.5026, 0.0174, 0.4956], ["O", 0.3406, 0.5185, 0.5586], ["O", 0.6375, 0.6333, 0.9899], ["O", 0.9852, 0.2682, 0.538], ["O", 0.5082, 0.3077, 0.8124], ["Mg", 0.9797, 0.1379, 0.7383], ["O", 0.5536, 0.1622, 0.7287], ["O", 0.9963, 0.4946, 0.9174], ["O", 0.0838, 0.4721, 0.8067], ["O", 0.8139, 0.0151, 0.8665], ["O", 0.2376, 0.246, 0.8005], ["Hf", 0.1096, 0.5643, 0.6154], ["O", 0.2319, 0.2547, 0.5934], ["O", 0.7801, 0.9757, 0.9494], ["O", 0.3247, 0.0138, 0.6543], ["O", 0.3995, 0.9193, 0.9607], ["O", 0.9592, 0.7984, 0.5564], ["O", 0.266, 0.9178, 0.7553], ["O", 0.1069, 0.1118, 0.454], ["Mg", 0.2448, 0.6214, 0.6977], ["Mg", 0.6462, 0.0795, 0.6058], ["Mg", 0.3688, 0.5443, 0.9008], ["O", 0.4417, 0.6671, 0.9504], ["O", 0.708, 0.1878, 0.5631], ["O", 0.8085, 0.5607, 0.861], ["O", 0.2224, 0.2679, 0.4966], ["Mg", 0.6635, 0.4647, 0.8445], ["Hf", 0.8704, 0.8873, 0.5161], ["Mg", 0.4923, 0.5498, 0.5341], ["Mg", 0.3765, 0.7784, 0.7501], ["O", 0.4694, 0.7475, 0.5379], ["O", 0.168, 0.7096, 0.7855], ["Mg", 0.2479, 0.3793, 0.5472], ["Mg", 0.0457, 0.5991, 0.7632], ["O", 0.5688, 0.462, 0.5765], ["O", 0.8105, 0.7794, 0.8935], ["O", 0.0709, 0.3931, 0.6458], ["Mg", 0.9865, 0.0041, 0.844], ["Mg", 0.0637, 0.2591, 0.8079], ["Mg", 0.7011, 0.1004, 0.6967], ["Mg", 0.8316, 0.2649, 0.6482], ["O", 0.8469, 0.3603, 0.981], ["Mg", 0.8433, 0.3812, 0.9168], ["O", 0.0291, 0.5349, 0.4791], ["Mg", 0.7407, 0.5041, 0.7616], ["Mg", 0.9611, 0.0378, 0.6538], ["O", 0.0925, 0.4631, 0.5656], ["O", 0.7545, 0.5233, 0.9407], ["O", 0.324, 0.4845, 0.8439], ["O", 0.8843, 0.8798, 0.6526], ["Mg", 0.0863, 0.1535, 0.5136], ["Hf", 0.3247, 0.9447, 0.8166], ["Mg", 0.3926, 0.23, 0.7727], ["O", 0.7655, 0.3738, 0.8024], ["O", 0.7142, 0.1663, 0.4713], ["Mg", 0.4321, 0.4958, 0.6171], ["O", 0.6826, 0.1292, 0.8043], ["O", 0.9797, 0.6578, 0.643], ["O", 0.1968, 0.2511, 0.892], ["Mg", 0.1535, 0.8403, 0.8768], ["O", 0.3548, 0.8906, 0.4515], ["O", 0.5784, 0.0291, 0.8888], ["O", 0.1431, 0.9373, 0.8235]]}, "structure_after_r2scan": {"lattice_angstrom": [[11.361, 0.0, 0.0], [0.0, 11.361, 0.0], [0.0, 0.0, 32.231]], "sites_fractional": [["Ge", 0.0108, 0.0062, 0.4296], ["Ge", 0.2166, 0.2296, 0.4459], ["Ge", 0.9703, 0.4814, 0.4375], ["Ge", 0.2659, 0.7619, 0.445], ["Ge", 0.4799, 0.979, 0.4435], ["Ge", 0.7665, 0.2622, 0.4432], ["Ge", 0.5524, 0.5468, 0.4383], ["Ge", 0.7097, 0.7127, 0.4431], ["Ge", 0.1199, 0.3731, 0.3975], ["Ge", 0.3746, 0.1295, 0.4018], ["Ge", 0.1343, 0.8662, 0.3935], ["Ge", 0.3803, 0.6253, 0.3977], ["Ge", 0.6299, 0.3789, 0.3968], ["Ge", 0.8726, 0.1322, 0.3929], ["Ge", 0.6247, 0.8721, 0.3995], ["Ge", 0.8648, 0.6292, 0.3972], ["Ge", 0.0016, 0.2517, 0.3512], ["Ge", 0.2553, 0.0032, 0.3538], ["Ge", 0.998, 0.7475, 0.3533], ["Ge", 0.2513, 0.4995, 0.3549], ["Ge", 0.4994, 0.2523, 0.3552], ["Ge", 0.7471, 0.9982, 0.3539], ["Ge", 0.4993, 0.7526, 0.3531], ["Ge", 0.7511, 0.5001, 0.3517], ["Ge", 0.125, 0.125, 0.3084], ["Ge", 0.375, 0.375, 0.3084], ["Ge", 0.125, 0.625, 0.3084], ["Ge", 0.375, 0.875, 0.3084], ["Ge", 0.625, 0.125, 0.3084], ["Ge", 0.875, 0.375, 0.3084], ["Ge", 0.625, 0.625, 0.3084], ["Ge", 0.875, 0.875, 0.3084], ["Ge", 0.0, 0.0, 0.2644], ["Ge", 0.25, 0.25, 0.2644], ["Ge", 0.0, 0.5, 0.2644], ["Ge", 0.25, 0.75, 0.2644], ["Ge", 0.5, 0.0, 0.2644], ["Ge", 0.75, 0.25, 0.2644], ["Ge", 0.5, 0.5, 0.2644], ["Ge", 0.75, 0.75, 0.2644], ["Ge", 0.125, 0.375, 0.2203], ["Ge", 0.375, 0.125, 0.2203], ["Ge", 0.125, 0.875, 0.2203], ["Ge", 0.375, 0.625, 0.2203], ["Ge", 0.625, 0.375, 0.2203], ["Ge", 0.875, 0.125, 0.2203], ["Ge", 0.625, 0.875, 0.2203], ["Ge", 0.875, 0.625, 0.2203], ["Ge", 0.0, 0.25, 0.1762], ["Ge", 0.25, 0.0, 0.1762], ["Ge", 0.0, 0.75, 0.1762], ["Ge", 0.25, 0.5, 0.1762], ["Ge", 0.5, 0.25, 0.1762], ["Ge", 0.75, 0.0, 0.1762], ["Ge", 0.5, 0.75, 0.1762], ["Ge", 0.75, 0.5, 0.1762], ["Ge", 0.125, 0.125, 0.1322], ["Ge", 0.375, 0.375, 0.1322], ["Ge", 0.125, 0.625, 0.1322], ["Ge", 0.375, 0.875, 0.1322], ["Ge", 0.625, 0.125, 0.1322], ["Ge", 0.875, 0.375, 0.1322], ["Ge", 0.625, 0.625, 0.1322], ["Ge", 0.875, 0.875, 0.1322], ["Ge", 0.0041, 0.9989, 0.0862], ["Ge", 0.2466, 0.2514, 0.0868], ["Ge", 0.0011, 0.4979, 0.0882], ["Ge", 0.2471, 0.7535, 0.0873], ["Ge", 0.5029, 0.9955, 0.0898], ["Ge", 0.7529, 0.2507, 0.0895], ["Ge", 0.5006, 0.4966, 0.0898], ["Ge", 0.7473, 0.7531, 0.086], ["Ge", 0.1145, 0.37, 0.0406], ["Ge", 0.3839, 0.125, 0.0483], ["Ge", 0.1372, 0.886, 0.0382], ["Ge", 0.3642, 0.6106, 0.0482], ["Ge", 0.6353, 0.3834, 0.0469], ["Ge", 0.8719, 0.1237, 0.0448], ["Ge", 0.609, 0.8689, 0.0405], ["Ge", 0.8756, 0.622, 0.0448], ["Ge", 0.9575, 0.2718, 0.9983], ["Ge", 0.2926, 0.0034, 0.9956], ["Ge", 0.023, 0.729, 0.0044], ["Ge", 0.2328, 0.5082, 0.9987], ["Ge", 0.5267, 0.2388, 0.0088], ["Ge", 0.7218, 0.0214, 0.0037], ["Ge", 0.4952, 0.7098, 0.0026], ["Ge", 0.7472, 0.5079, 0.9986], ["O", 0.9919, 0.0177, 0.5379], ["Mg", 0.6245, 0.2845, 0.776], ["Mg", 0.2445, 0.3569, 0.65], ["O", 0.7324, 0.946, 0.5442], ["O", 0.7047, 0.7291, 0.7072], ["Mg", 0.5431, 0.3347, 0.9143], ["Mg", 0.0013, 0.4155, 0.7044], ["Mg", 0.0965, 0.6339, 0.9237], ["O", 0.4201, 0.2231, 0.8933], ["O", 0.2382, 0.6934, 0.8946], ["O", 0.265, 0.457, 0.9481], ["Mg", 0.4312, 0.4706, 0.8006], ["O", 0.9684, 0.7521, 0.9537], ["Mg", 0.4235, 0.9281, 0.5424], ["Mg", 0.4568, 0.479, 0.7098], ["O", 0.7008, 0.2771, 0.8959], ["Mg", 0.6548, 0.3231, 0.5961], ["O", 0.0462, 0.9979, 0.7211], ["Hf", 0.6633, 0.8929, 0.8763], ["Mg", 0.9835, 0.4219, 0.5237], ["O", 0.6102, 0.3995, 0.7282], ["Mg", 0.0391, 0.8088, 0.6736], ["Mg", 0.8679, 0.6298, 0.917], ["O", 0.2715, 0.946, 0.5733], ["Hf", 0.0705, 0.8662, 0.769], ["O", 0.2634, 0.5373, 0.6457], ["O", 0.2557, 0.1138, 0.9578], ["Mg", 0.6825, 0.5547, 0.6093], ["Mg", 0.5981, 0.6248, 0.9275], ["O", 0.112, 0.938, 0.6375], ["Mg", 0.6307, 0.0919, 0.528], ["Mg", 0.3311, 0.1019, 0.6016], ["Mg", 0.0928, 0.9071, 0.5757], ["Mg", 0.2944, 0.6817, 0.5458], ["O", 0.0443, 0.297, 0.7465], ["Mg", 0.3072, 0.2798, 0.9392], ["O", 0.2234, 0.7218, 0.4931], ["O", 0.7225, 0.972, 0.7442], ["O", 0.8659, 0.6134, 0.7895], ["Hf", 0.2815, 0.8454, 0.6302], ["O", 0.51, 0.4917, 0.4847], ["Mg", 0.4819, 0.9463, 0.6784], ["Hf", 0.858, 0.7257, 0.8358], ["O", 0.9296, 0.1322, 0.8037], ["O", 0.4249, 0.0749, 0.8069], ["O", 0.7787, 0.4128, 0.6267], ["O", 0.4602, 0.314, 0.9683], ["O", 0.0406, 0.9748, 0.9038], ["Mg", 0.9019, 0.4659, 0.8286], ["O", 0.9162, 0.8785, 0.8064], ["O", 0.2149, 0.7891, 0.6868], ["Mg", 0.3043, 0.3085, 0.8528], ["O", 0.3085, 0.9356, 0.8812], ["Mg", 0.2067, 0.9792, 0.6991], ["Mg", 0.1843, 0.3969, 0.7634], ["Mg", 0.7112, 0.1151, 0.9178], ["O", 0.925, 0.9161, 0.4604], ["Mg", 0.7948, 0.0137, 0.797], ["Mg", 0.5377, 0.6997, 0.6827], ["O", 0.8437, 0.495, 0.7137], ["O", 0.1255, 0.5233, 0.7246], ["Mg", 0.7995, 0.2309, 0.8383], ["O", 0.571, 0.5474, 0.6586], ["Mg", 0.1135, 0.1204, 0.9221], ["O", 0.8563, 0.1537, 0.696], ["Mg", 0.8724, 0.7603, 0.6097], ["O", 0.6483, 0.2276, 0.652], ["O", 0.0002, 0.2321, 0.9482], ["Mg", 0.3765, 0.8021, 0.9151], ["O", 0.356, 0.3976, 0.751], ["O", 0.5405, 0.7659, 0.8888], ["Mg", 0.5561, 0.0295, 0.768], ["Mg", 0.901, 0.8971, 0.9252], ["O", 0.5043, 0.8826, 0.7354], ["O", 0.5783, 0.5703, 0.8022], ["O", 0.6278, 0.138, 0.9822], ["Mg", 0.0564, 0.289, 0.5991], ["O", 0.9347, 0.3203, 0.8631], ["O", 0.4072, 0.641, 0.7212], ["O", 0.8711, 0.3713, 0.4612], ["O", 0.1942, 0.7211, 0.5947], ["O", 0.6372, 0.9895, 0.662], ["O", 0.3957, 0.7994, 0.8102], ["O", 0.7477, 0.7529, 0.4941], ["O", 0.9507, 0.1624, 0.6181], ["Mg", 0.5231, 0.2714, 0.6886], ["Mg", 0.7062, 0.4474, 0.6811], ["O", 0.1405, 0.6327, 0.9854], ["Mg", 0.5268, 0.7107, 0.8304], ["Mg", 0.6539, 0.8134, 0.7564], ["Mg", 0.3999, 0.0529, 0.9143], ["O", 0.5303, 0.4964, 0.8949], ["Mg", 0.7504, 0.8883, 0.6874], ["O", 0.4433, 0.802, 0.646], ["Mg", 0.6424, 0.787, 0.5479], ["Mg", 0.1799, 0.6005, 0.8358], ["O", 0.4088, 0.3615, 0.6617], ["O", 0.6772, 0.8209, 0.8189], ["O", 0.4907, 0.0633, 0.5764], ["Mg", 0.8664, 0.659, 0.6997], ["Mg", 0.0579, 0.3592, 0.9035], ["O", 0.7252, 0.7039, 0.5902], ["Mg", 0.8802, 0.141, 0.5634], ["O", 0.9863, 0.752, 0.7296], ["O", 0.0048, 0.7127, 0.8704], ["Mg", 0.5302, 0.1634, 0.8473], ["O", 0.5127, 0.0042, 0.4949], ["O", 0.3419, 0.5199, 0.5613], ["O", 0.6308, 0.6364, 0.9936], ["O", 0.9861, 0.2632, 0.5414], ["O", 0.4928, 0.3137, 0.8167], ["Mg", 0.968, 0.1477, 0.7413], ["O", 0.5372, 0.167, 0.7342], ["O", 0.987, 0.5019, 0.9222], ["O", 0.0713, 0.4758, 0.8107], ["O", 0.8026, 0.0154, 0.8705], ["O", 0.2252, 0.2537, 0.8031], ["Hf", 0.1099, 0.5642, 0.6173], ["O", 0.2355, 0.2557, 0.5959], ["O", 0.7796, 0.987, 0.9547], ["O", 0.3332, 0.0174, 0.6589], ["O", 0.3888, 0.9236, 0.9635], ["O", 0.9641, 0.7949, 0.5606], ["O", 0.2501, 0.925, 0.7565], ["O", 0.1077, 0.11, 0.457], ["Mg", 0.2463, 0.6187, 0.6999], ["Mg", 0.6258, 0.0831, 0.6131], ["Mg", 0.359, 0.5505, 0.9031], ["O", 0.4351, 0.6751, 0.9532], ["O", 0.7161, 0.1794, 0.5725], ["O", 0.7939, 0.5665, 0.8647], ["O", 0.2231, 0.2666, 0.4989], ["Mg", 0.6487, 0.4724, 0.8473], ["Hf", 0.8771, 0.8832, 0.5195], ["Mg", 0.495, 0.5572, 0.5381], ["Mg", 0.3647, 0.7881, 0.7489], ["O", 0.4703, 0.7484, 0.542], ["O", 0.1449, 0.7186, 0.7919], ["Mg", 0.2495, 0.3796, 0.5494], ["Mg", 0.0332, 0.6055, 0.7656], ["O", 0.57, 0.4605, 0.5788], ["O", 0.7879, 0.7841, 0.8979], ["O", 0.072, 0.3959, 0.648], ["Mg", 0.9764, 0.0117, 0.8468], ["Mg", 0.0513, 0.272, 0.8105], ["Mg", 0.6922, 0.1103, 0.702], ["Mg", 0.8288, 0.2511, 0.6464], ["O", 0.8379, 0.3643, 0.9845], ["Mg", 0.8331, 0.387, 0.9175], ["O", 0.0286, 0.5332, 0.4825], ["Mg", 0.7287, 0.5085, 0.7638], ["Mg", 0.9658, 0.0356, 0.6594], ["O", 0.0941, 0.4626, 0.5677], ["O", 0.7458, 0.5273, 0.9437], ["O", 0.3138, 0.4907, 0.847], ["O", 0.8859, 0.8785, 0.6541], ["Mg", 0.0891, 0.1503, 0.5171], ["Hf", 0.31, 0.9485, 0.8173], ["Mg", 0.3801, 0.2336, 0.7751], ["O", 0.7516, 0.3797, 0.8063], ["O", 0.71, 0.1782, 0.4816], ["Mg", 0.4329, 0.4916, 0.6192], ["O", 0.6683, 0.1329, 0.809], ["O", 0.9786, 0.6554, 0.6453], ["O", 0.1868, 0.2591, 0.895], ["Mg", 0.1409, 0.8469, 0.8777], ["O", 0.3559, 0.8876, 0.4516], ["O", 0.5671, 0.0332, 0.8938], ["O", 0.1298, 0.9475, 0.8256]]}, "definitions": "The barrier for holes is the channel's valence edge less the insulator's, and that for electrons is the insulator's conduction edge less the channel's. By our own rule, the glass's valence edge passes over one filled level for every 20 anions, which in oxides usually puts it 0.2 to 0.7 eV under the highest, and with nitrogen can put it further. Its conduction edge passes over up to as many empty levels that are spread over fewer than ten atoms.", "run_times": ["r²SCAN and HSE06 on the channel's crystal in our DFT code (8 atoms): 44 s on 16 vCPUs (Intel Xeon).", "melt, quench and vibrations of the glass with PET-MAD, 6 runs (126 atoms): 3,063 to 3,180 s each on 4 vCPUs (AMD EPYC).", "r²SCAN relaxation of the glass in our DFT code, 6 runs (126 atoms): 109 to 370 s each on 16 vCPUs (AMD EPYC, Intel Xeon).", "levels of the glass in our DFT code, once with HSE06 and twice with dielectric-dependent PBE0, 6 runs (126 atoms): 371 to 721 s each on 16 vCPUs (AMD EPYC).", "melt and quench of the insulator on the channel with PET-MAD, 10 runs (257 atoms): 1,273 to 5,210 s each on 16 vCPUs (AMD EPYC).", "r²SCAN relaxation of the stack in our DFT code, 10 runs (257 atoms): 260 to 1,007 s each on 16 vCPUs (AMD EPYC, Intel Xeon)."]}